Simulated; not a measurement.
{"formula": "Na3PaCl7", "space_group": "Cm", "property": "electric field gradients and quadrupole couplings", "method": {"name": "r²SCAN+rVV10", "program": "dft", "known_error": "In our tests on 74 crystals, none a known magnet or with a U, 83 quadrupole couplings lay typically 10% from the measured ones, but small ones can be far off, and in four salts with nearly degenerate d orbitals Fe's Mössbauer splittings were mostly 1.6 to 3 times too large."}, "notes": ["The gradients are for atoms at rest. Vzz is the tensor's principal value of largest size. A coupling is the size of eQVzz/h, for the isotope's tabulated quadrupole moment Q (Stone, IAEA, INDC(NDS)-0833, 2021). A site's number counts its element's sites in the structure's order.", "Spin–orbit coupling is left out, which can move the gradients at and beside Pa. In our tests it moved some heavy elements' by next to nothing, and Bi's in Bi₂Se₃ by over half.", "The gradients are those of the magnetic state, whose order, uneven filling of the orbitals or slight distortion can give a site a gradient or an asymmetry that the structure's symmetry forbids. Where it makes a site's atoms differ, the largest is given. An NQR line leaves out the hyperfine field of that order, which would split it.", "The remaining notes are on the crystal's structure and ground state.", "Few compounds of Pa have been made, so a missing competing phase is likelier than usual.", "A partly filled 5f shell has several states in r²SCAN, and a calculation can end in one that is up to 0.1 eV per atom above the lowest, with another gap and another ranking of the magnetic orders.", "r²SCAN puts the filled 5f levels of protactinium too high and the empty ones too low, so the real gap may be much wider than r²SCAN's, as it was by 1.5 to 2 eV in our tests of three dioxides.", "With spin–orbit coupling a gap in r²SCAN+rVV10 is usually too narrow, so it needn't be nearer the real one than the gap without.", "r²SCAN+rVV10 can choose the wrong magnetic order, or give one to a crystal that really has none."], "caution": "Some of these results are doubtful; see the notes after them.", "values": {"sites": {"Na1": {"Vzz_1e21_V_per_m2": 0.66, "asymmetry": 0.96, "isotope": "23Na", "quadrupole_coupling_size_MHz": 1.66, "highest_NQR_line_MHz": 0.946}, "Na2": {"Vzz_1e21_V_per_m2": -0.4, "asymmetry": 0.16, "isotope": "23Na", "quadrupole_coupling_size_MHz": 1.0, "highest_NQR_line_MHz": 0.502}, "Pa": {"Vzz_1e21_V_per_m2": null}, "Cl1": {"Vzz_1e21_V_per_m2": 4.67, "asymmetry": 0.4, "Vzz_axis": "towards a neighbouring Pa", "isotope": "35Cl", "quadrupole_coupling_size_MHz": 9.22, "highest_NQR_line_MHz": 4.73}, "Cl2": {"Vzz_1e21_V_per_m2": 2.71, "asymmetry": 0.03, "Vzz_axis": "towards a neighbouring Pa", "isotope": "35Cl", "quadrupole_coupling_size_MHz": 5.36, "highest_NQR_line_MHz": 2.68}, "Cl3": {"Vzz_1e21_V_per_m2": 3.13, "asymmetry": 0.67, "Vzz_axis": "towards a neighbouring Pa", "isotope": "35Cl", "quadrupole_coupling_size_MHz": 6.19, "highest_NQR_line_MHz": 3.32}, "Cl4": {"Vzz_1e21_V_per_m2": -7.04, "asymmetry": 0.61, "Vzz_axis": "at 89° to its shortest bond (to Pa)", "isotope": "35Cl", "quadrupole_coupling_size_MHz": 13.9, "highest_NQR_line_MHz": 7.37}, "Cl5": {"Vzz_1e21_V_per_m2": 5.24, "asymmetry": 0.66, "Vzz_axis": "towards a neighbouring Pa", "isotope": "35Cl", "quadrupole_coupling_size_MHz": 10.4, "highest_NQR_line_MHz": 5.54}}}, "structure": {"cell": {"a": 8.557, "b": 10.499, "c": 6.945, "beta": 114.64}, "sites": [["Na", "2a", 0, 0, 0], ["Na", "4b", 0.0669, 0.2537, 0.6012], ["Pa", "2a", 0.4966, 0, 0.0598], ["Cl", "2a", 0.1576, 0, 0.7309], ["Cl", "2a", 0.327, 0, 0.303], ["Cl", "2a", 0.6535, 0, 0.7997], ["Cl", "4b", 0.2287, 0.3414, 0.3448], ["Cl", "4b", 0.418, 0.2437, 0.8957]], "relaxed_in": "r²SCAN+rVV10", "starting_structure": "a calculated one from the Alexandria database"}, "ground_state": {"method": "r²SCAN+rVV10", "program": "dft", "energy_above_hull_meV_per_atom": 36, "magnetic_order": "ferromagnetic", "kind_of_order_is_decided_in_this_method": false}, "notes_on_the_results": {"notes": ["In 10²¹ V/m², Vzz comes out as +3.7 (asymmetry 0.66) at Pa. That isn't given as a value, since the f shell may be partly filled, and this calculation can't be relied on for which of its orbitals are filled.", "By Löwdin's projections, Cl1's p orbital along the axis of Vzz holds 1.79 electrons, and the two across it 1.90 each on average; Cl4's p orbital along the axis of Vzz holds 1.90 electrons, and the two across it 1.80 each on average; Cl5's p orbital along the axis of Vzz holds 1.77 electrons, and the two across it 1.89 each on average. These counts move charge from anions to cations, so they compare only between sites with like neighbours, and to about 0.03 electron. In our tests an imbalance of under 0.2 electron followed the gradient poorly.", "Where the asymmetry is near 1, Vzz's sign and axis say little.", "The remaining notes are on the crystal's structure and ground state.", "The crystal's relaxation moved far from the starting structure.", "The ground state's moments on protactinium are the spins alone, without the orbital moments that spin–orbit coupling brings. The real moments on protactinium, and their order, may be quite different, or they may vanish.", "The magnetic order is undecided, since the lowest states are too close to rank with confidence."]}, "run_times": {"this_property": ["r²SCAN+rVV10 single point with electric field gradients (11 atoms, 144 k-points, spin-polarised): 45 s on 16 vCPUs (Intel Xeon).", "r²SCAN+rVV10 single point (11 atoms, 144 k-points, spin-polarised): 50 s on 16 vCPUs (Intel Xeon).", "Together these used 25 vCPU-minutes."]}}